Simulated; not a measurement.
{"formula": "Bi2Se2S", "space_group": "Pnma", "property": "point defect", "of": {"defect": "Ni on Bi's site", "site": ["Bi", "4c", 0.0131, 0.25, 0.1656]}, "method": {"name": "r²SCAN+rVV10 supercell at one k-point, searched from several starting structures in PBEsol, corrected for its size, and set against HSE06's band edges", "program": "VASP 6.6.1, with our DFT code for the band edges and the permittivity, and pydefect 0.10.1 for the correction", "known_error": "Twenty-nine levels of Ti to Cu, nearly all in tetrahedral semiconductors, were 0.2 eV from measured ones on average, but both in gaps of over 3.5 eV were 0.8 too high; formation energies were 0.5 eV off for Schottky and Frenkel pairs, nearly all in halides, and a like calculation of neutral oxygen vacancies was 0.8 eV off."}, "notes": ["Charges from +3 to −3 were calculated, in a supercell of 60 atoms whose images lie 11.4 Å apart. There, at one mean-value k-point, away from Γ, VASP relaxed 39 defect structures with PBEsol, and then, with r²SCAN+rVV10, the best at each charge that the defect held. A relaxation stops, often at its first step in the second functional, once it is predicted to gain under 4 meV more in the first or 8 meV in the second, and that gain is counted. One that runs out of steps may have up to 50 meV left. The size correction (after Kumagai and Oba) uses a static permittivity of 21 to 110 by axis. Of two sites it is on the one that is lowest at a charge of −1, by 1.07 eV in PBEsol. Its other charges were started only there, and on another site its levels may differ.", "The remaining notes are on the crystal's structure and ground state.", "Without spin–orbit coupling, the gap in r²SCAN+rVV10 of a compound of Pb, Bi or Po can be far wider than the real one, as it is in PbTe and Bi₂Te₃.", "With spin–orbit coupling a gap in r²SCAN+rVV10 is usually too narrow, so it needn't be nearer the real one than the gap without."], "caution": "Some of these results are doubtful; see the notes after them.", "values": {"host_band_gap_eV": 1.54, "stable_charges": [3, -1, -2], "further_charges_may_be_stable": true, "transition_levels": [{"charges": "+3/-1", "above_valence_band_eV": 0.57, "below_conduction_band_eV": 0.97}, {"charges": "-1/-2", "above_valence_band_eV": 1.08, "below_conduction_band_eV": 0.46}], "formation_energy_with_fermi_level_at_valence_band_top_eV": {"+3": -0.24, "+2": 0.71, "+1": 1.13, "0": 1.65, "-1": 2.03, "-2": 3.11, "-3": 4.88}, "formation_energy_with_fermi_level_in_mid_gap_eV": 1.26, "growth_for_these_energies": {"favours_the_defect": "most", "chemical_potentials_from_elements_at_0_K_eV": {"Ni": -0.78, "Bi": -0.69}, "in_equilibrium_with": ["the phases into which the crystal would decompose, in its place", "solid Bi₂S₃ from the Materials Project", "solid Ni₃S₄ from the Materials Project", "solid NiS₂ from the Materials Project"]}, "unpaired_electrons": {"+3": 2, "-1": 0, "-2": 1}, "capture_of_a_carrier": {"charge_before": 2, "captures": "hole", "zero_phonon_line_eV": 0.96, "relaxation_energy_eV": 0.61, "mean_phonon_energy_meV": 17, "huang_rhys_factor": 36.8, "classical_barrier_to_nonradiative_capture_eV": 0.05, "emission_peak_if_radiative_eV": null, "emission_width_at_300_K_eV": null}}, "structure": {"cell": {"a": 11.651, "b": 4.084, "c": 11.366}, "sites": [["Bi", "4c", 0.0131, 0.25, 0.1656], ["Bi", "4c", 0.3387, 0.25, 0.9627], ["Se", "4c", 0.0526, 0.25, 0.6337], ["Se", "4c", 0.2217, 0.25, 0.2994], ["S", "4c", 0.3815, 0.25, 0.5546]], "relaxed_in": "r²SCAN+rVV10", "starting_structure": "a calculated one from the Materials Project"}, "ground_state": {"method": "r²SCAN+rVV10", "program": "our DFT code", "energy_above_hull_meV_per_atom": 9, "magnetic_order": "none"}, "notes_on_the_results": {"notes": ["Aligned by the mean electrostatic potential, HSE06's valence-band top lies 0.21 eV below r²SCAN+rVV10's, and its conduction-band bottom 0.07 eV above r²SCAN+rVV10's, whose gap is 1.26 eV with the supercell's settings. These values leave out spin–orbit coupling, which narrows the ground state's gap by 0.47 eV. Unless it is said below, a deep level stays put while those edges move, so its depth changes by that edge's shift.", "The level (+3/−1) takes more than one electron at once (negative U), and there the charge +2 lies 0.39 eV higher, +1 lies 0.23 eV higher and 0 lies 0.19 eV higher.", "At a charge of −1, it has 3 S at 2.20 Å and 1 Se at 2.41 Å, where Bi had 3 S at 2.70 to 2.93 Å and 4 Se at 2.87 to 3.42 Å (of which 3 Se are now 4.07 to 4.47 Å away), and lies 1.3 Å off the site, and one S atom has moved 0.8 Å towards the defect's site. At a charge of −2, with one unpaired electron and 76% of the atoms' spin on one Ni, it has 3 S at 2.28 to 2.34 Å and 1 Se at 2.52 Å, where Bi had 3 S at 2.70 to 2.93 Å and 4 Se at 2.87 to 3.42 Å (of which 3 Se are now 4.16 to 4.60 Å away), and lies 1.3 Å off the site, and one S atom has moved 0.7 Å towards the defect's site. At a charge of +3, with two unpaired electrons and 76% of the atoms' spin on one Ni, it has 2 S at 2.25 to 2.58 Å and 3 Se at 2.45 to 2.54 Å, where Bi had 3 S at 2.70 to 2.93 Å and 4 Se at 2.87 to 3.42 Å (of which 1 Se is now 3.72 Å away and 1 S is now 3.41 Å away), and lies 1.0 Å off the site, and one S atom has moved 2.5 Å towards the defect's site, and two S have formed a bond of 2.06 Å.", "At a charge of +1 it or the atoms near it can rearrange, but the best such structure that was found misses being stable by 0.23 eV where it comes nearest: it has 2 S at 2.13 to 2.23 Å and 2 Se at 2.39 to 2.44 Å, where Bi had 3 S at 2.70 to 2.93 Å and 4 Se at 2.87 to 3.42 Å (of which 2 Se are now 3.53 Å away and 1 S is now 4.08 Å away), and lies 1.1 Å off the site, and one S atom has moved 1.3 Å towards the defect's site, and one S and one Se have formed a bond of 2.25 Å.", "These energies put the crystal 8 meV per atom above its competing phases of other formulas, which is within the functional's error, so it is taken as level with them, which narrows the chemical potentials' range or fixes them.", "At a charge of +2 the defect can capture a hole from the valence-band top, which frees 0.96 eV. The atoms then move, by 7.7 amu^½ Å in mass-weighted distance, and give 0.61 eV to phonons, so the emission peaks at 0.34 eV. Of that relaxation, 0.11 eV is the correction for the cell's size, mostly for the ions' polarisation beyond it. The motion and its forces are only those within the cell. By the forces that set off that motion, the phonons' mean energy is 17 meV, and so the Huang–Rhys factor is 37. That makes the band 0.24 eV wide at half its height in the cold, and 0.43 eV at 300 K. The two states' parabolas cross 0.05 eV up, which is the classical barrier to capture without light. Any error in HSE06's gap passes into these energies. This capture is at the level (+3/+2), 0.96 eV above the valence-band top and 0.58 eV below the conduction-band bottom. That isn't among the levels above, since the state at a charge of +2 misses being stable by 0.39 eV where it comes nearest. In that state, with one unpaired electron and 76% of the atoms' spin on one Ni, it has 2 S at 2.14 to 2.29 Å and 2 Se at 2.46 to 2.48 Å, where Bi had 3 S at 2.70 to 2.93 Å and 4 Se at 2.87 to 3.42 Å (of which 2 Se are now 3.39 to 3.83 Å away and 1 S is now 3.50 Å away), and lies 0.9 Å off the site, and one S atom has moved 2.5 Å towards the defect's site, and two S have formed a bond of 2.08 Å. Stiff modes rule the phonons' mean energy, so the Huang–Rhys factor is a lower bound. This isn't the light of a transition within Ni's own d or f shells, which wasn't calculated. By these energies so much of what the capture frees goes to phonons that it would hardly give light, so its peak and width are only for information. In our tests in GaN, this method's emission peaks were 0.15 to 0.9 eV too low.", "Where Ni has a partly filled d or f shell, its levels are less sure, since r²SCAN misplaces such a shell. Not every starting structure settled in the search for a distortion that traps a hole at a charge of −3, so a lower state at a charge of −2 may have been missed.", "With the Fermi level less than 0.08 eV above the valence-band top its energy is below zero, so it would form until it had pushed the Fermi level back.", "No charge more positive than +3 was calculated, though it may reach one, so a level may be missing, and the formation energy too high. Only the nearest neighbours are listed, so longer bonds may be left out.", "The remaining notes are on the crystal's structure and ground state.", "The crystal lies 9 meV per atom above another structure of this formula, one built by analogy with a form of Bi₂Te₂S, in space group R-3m.", "The ground state's band edges weren't searched for again with spin–orbit coupling, so its gap with that may be too wide."]}, "run_times": {"this_property": ["Our DFT code, r²SCAN single point, 2 runs (20 atoms): 18 s (20 k-points) and 24 s (84 k-points) on 4 vCPUs.", "Our DFT code, r²SCAN single point with band energies, 3 runs (20 atoms, 20 k-points): from 26 s (bands at 24 k-points) to 33 s (bands at 18 k-points) on 4 vCPUs (Intel Xeon), summing to 91 s.", "Our DFT code, HSE06 single point with band energies (20 atoms, 32 k-points, bands at 4 k-points): 3.4 min on 32 vCPUs (AMD EPYC).", "Our DFT code, r²SCAN single point with band energies (20 atoms, 63 k-points, bands at 4 k-points): 36 s on 4 vCPUs (AMD EPYC).", "Our DFT code, r²SCAN DFPT Γ-point phonons, permittivity and Born charges with their ground state (20 atoms, 40 k-points, further k-points of its own for the field's response): 3.8 min on 16 vCPUs (AMD EPYC).", "pydefect, finite-size charge corrections, 50 runs: 2 to 4 s each on 4 vCPUs, summing to 2.3 min.", "Its runs, timed or not, include those on the perfect crystal, and any on an element, but not those behind its hull of competing phases."]}}